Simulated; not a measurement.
{"formula": "C10H8N4I4", "space_group": "P-1", "property": "electric field gradients and quadrupole couplings", "method": {"name": "r²SCAN+rVV10", "program": "dft", "known_error": "In our tests on 74 crystals, 83 quadrupole couplings of various elements lay typically 10% from the measured ones, and within 25% four times in five, though small ones can be far off."}, "notes": ["The gradients are for atoms at rest. Vzz is the tensor's principal value of largest size. A coupling is the size of eQVzz/h, for the isotope's tabulated quadrupole moment Q (Stone, IAEA, INDC(NDS)-0833, 2021). A site's number counts its element's sites in the structure's order.", "Spin–orbit coupling is left out, which can move the gradients at and beside I. In our tests it moved some heavy elements' by next to nothing, and Bi's in Bi₂Se₃ by over half.", "Our tests had no ²H, and no ¹⁴N in a molecule. Where water or a CH₃, NH₃ or NH₄ group turns, a measured coupling is an average, and can be far smaller.", "The remaining notes are on the crystal's structure and ground state.", "With spin–orbit coupling a gap in r²SCAN+rVV10 is usually too narrow, so it needn't be nearer the real one than the gap without."], "caution": "Some of these results are doubtful; see the notes after them.", "structure": {"cell": {"a": 6.541, "b": 7.204, "c": 8.904, "alpha": 68.2, "beta": 84.04, "gamma": 81.78}, "sites": [["C", "2i", 0.0528, 0.3072, 0.2327], ["C", "2i", 0.0854, 0.6994, 0.5144], ["C", "2i", 0.0932, 0.192, 0.5584], ["C", "2i", 0.2354, 0.1978, 0.2957], ["C", "2i", 0.2556, 0.1398, 0.4622], ["H", "2i", 0.0272, 0.3554, 0.105], ["H", "2i", 0.1071, 0.148, 0.6875], ["H", "2i", 0.2172, 0.6556, 0.4453], ["H", "2i", 0.3593, 0.1593, 0.2182], ["N", "2i", 0.1025, 0.6431, 0.6737], ["N", "2i", 0.4341, 0.0327, 0.5433], ["I", "2i", 0.2472, 0.8284, 0.0569], ["I", "2i", 0.4012, 0.429, 0.7964]], "relaxed_in": "r²SCAN+rVV10", "starting_structure": "a measured one from the Crystallography Open Database"}, "values": {"sites": {"C1": {"Vzz_1e21_V_per_m2": -2.92, "asymmetry": 0.97}, "C2": {"Vzz_1e21_V_per_m2": 2.84, "asymmetry": 0.99}, "C3": {"Vzz_1e21_V_per_m2": 3.35, "asymmetry": 0.09}, "C4": {"Vzz_1e21_V_per_m2": 3.35, "asymmetry": 0.23}, "C5": {"Vzz_1e21_V_per_m2": -2.83, "asymmetry": 0.93}, "H1": {"Vzz_1e21_V_per_m2": 2.81, "asymmetry": 0.08, "isotope": "2H", "quadrupole_coupling_size_MHz": 0.194, "highest_NQR_line_MHz": 0.149}, "H2": {"Vzz_1e21_V_per_m2": 2.81, "asymmetry": 0.04, "isotope": "2H", "quadrupole_coupling_size_MHz": 0.194, "highest_NQR_line_MHz": 0.148}, "H3": {"Vzz_1e21_V_per_m2": 2.75, "asymmetry": 0.07, "isotope": "2H", "quadrupole_coupling_size_MHz": 0.19, "highest_NQR_line_MHz": 0.146}, "H4": {"Vzz_1e21_V_per_m2": 2.81, "asymmetry": 0.04, "isotope": "2H", "quadrupole_coupling_size_MHz": 0.194, "highest_NQR_line_MHz": 0.147}, "N1": {"Vzz_1e21_V_per_m2": -4.88, "asymmetry": 0.17, "isotope": "14N", "quadrupole_coupling_size_MHz": 2.41, "highest_NQR_line_MHz": 1.91}, "N2": {"Vzz_1e21_V_per_m2": -11.2, "asymmetry": 0.42, "isotope": "14N", "quadrupole_coupling_size_MHz": 5.54, "highest_NQR_line_MHz": 4.74}, "I1": {"Vzz_1e21_V_per_m2": 85.1, "asymmetry": 0.02, "Vzz_axis": "towards a neighbouring I", "isotope": "127I", "quadrupole_coupling_size_MHz": 1415, "highest_NQR_line_MHz": 424}, "I2": {"Vzz_1e21_V_per_m2": 156, "asymmetry": 0.01, "Vzz_axis": "towards a neighbouring N", "isotope": "127I", "quadrupole_coupling_size_MHz": 2600, "highest_NQR_line_MHz": 780}}}, "ground_state": {"method": "r²SCAN+rVV10", "program": "dft", "energy_above_hull_meV_per_atom": 314, "magnetic_order": "none"}, "notes_on_the_results": {"notes": ["By Löwdin's projections, I1's p orbital along the axis of Vzz holds 1.37 electrons, and the two across it 1.96 each on average; I2's p orbital along the axis of Vzz holds 0.96 electrons, and the two across it 1.96 each on average. These counts move charge from anions to cations, so they compare only between sites with like neighbours, and to about 0.03 electron. In our tests such counts followed large changes of a gradient, but not always those of about 10%.", "Where the asymmetry is near 1, Vzz's sign and axis say little.", "The remaining notes are on the crystal's structure and ground state.", "Its volume ends 6% smaller than in the measured structure from which it began. The calculation leaves out thermal and zero-point expansion.", "In our tests on crystals of molecules, so narrow a gap in r²SCAN+rVV10 was typically 25 to 40% narrower than HSE06's, which may itself be too narrow."]}, "run_times": {"this_property": ["r²SCAN+rVV10 single point with electric field gradients (26 atoms, 100 k-points): 15 s on 16 vCPUs (AMD EPYC).", "r²SCAN+rVV10 single point (26 atoms, 100 k-points): 22 s on 16 vCPUs (AMD EPYC).", "Together these used 9.9 vCPU-minutes."]}}